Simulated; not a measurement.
{"formula": "La2PdO2", "space_group": "I4/mmm", "property": "band gap under pressure", "method": {"name": "r²SCAN, from cells of slightly less and more volume with the shape and atoms relaxed, at 0 K", "program": "dft", "known_error": "In our tests of r²SCAN on nine mostly stiff crystals without moments, the gap's dE/d ln V was on average 1.0 eV from the measured one and its dE/dP 7 meV per GPa, though a soft crystal's error per GPa can be many times that."}, "caution": "Some of these results are doubtful; see the notes after them.", "values": {"gap_slope_with_pressure_meV_per_GPa": 55.0, "gap_slope_with_log_volume_eV": -3.53, "least_direct_gap_slope_with_log_volume_eV": -0.99, "hydrostatic_bulk_modulus_GPa": 64.2}, "structure": {"cell": {"a": 4, "c": 12.913}, "sites": [["La", "4e", 0, 0, 0.3471], ["Pd", "2a", 0, 0, 0], ["O", "4d", 0, 0.5, 0.25]], "relaxed_in": "r²SCAN", "starting_structure": "a calculated one from the Alexandria database"}, "ground_state": {"method": "r²SCAN", "program": "dft", "energy_above_hull_meV_per_atom": 89, "band_gap_eV": 0.51, "magnetic_order": "none"}, "notes_on_the_results": {"notes": ["With 2% less and more volume (steps of 0.02 in ln V), and the shape and atoms relaxed, the pressure changes by +1.33 and −1.24 GPa, which is a bulk modulus of 64.2 GPa. Each 1% of volume changes a by 0.29% and c by 0.43%.", "The r²SCAN gap changes by +70 meV when squeezed and by −71 meV when stretched, so dE/d ln V is −3.53 eV and dE/dP is 55.0 meV per GPa.", "The least direct gap changes by +21 meV when squeezed and by −18 meV when stretched, so its dE/d ln V is −0.99 eV and its dE/dP is 15.4 meV per GPa.", "A slope of under 1 eV in the volume is within the method's error, so even its sign is unsure.", "The remaining notes are on the crystal's structure and ground state.", "In our tests on compounds of Rh, Ir, Pd, Pt or Au with oxygen or a halogen, so narrow a gap in r²SCAN was typically 45 to 65% narrower than HSE06's, which may itself be too wide."]}, "run_times": {"this_property": ["r²SCAN relaxation in a fixed cell, 5 runs (5 atoms, 400 k-points): from 10 s (2 steps) to 15 s (3 steps) on 4 vCPUs, summing to 59 s.", "r²SCAN single point with band energies, 3 runs (5 atoms, 243 k-points): from 7 s (bands at 39 k-points) to 8 s (bands at 40 k-points) on 4 vCPUs, summing to 22 s.", "Together these used 5.4 vCPU-minutes."]}}